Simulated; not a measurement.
{"formula": "Nb5W4", "space_group": "I4/mmm", "property": "optical response and colour of a metal", "method": {"name": "r²SCAN", "program": "dft", "known_error": "In our tests on 21 metals, its reflectance near 633 nm missed the measured one by 4 percentage points in the median, but by 19 to 28 in copper, TiN and AuAl₂, and in an earlier test by 38 in VN."}, "notes": ["The spectrum is that of independent particles, without local fields or spin–orbit coupling. The free electrons' damping isn't calculated, but taken as 0.1 eV. The transitions between bands are smeared by 0.1 eV, and their lifetimes, which would smooth peaks and dips, are left out.", "A reflectance is a flat surface's at normal incidence, and the colour is that of its mirror reflection in daylight. They and ε are means over polarisations. The film is free-standing and has that mean ε, and the sunlight is AM1.5G. The sphere is far smaller than the wavelength, and a value for a range is a mean over photon energy.", "The lowest plasmon is taken as the first energy at which ε₁ rises through zero with an ε₂ under 2, or under 5 if that zero is sharp. The strongest peak of energy loss can lie far higher. Over 8 eV ε₁ often grazes zero, so the plasmon can be many eV wide, and another zero could have counted. Its energy hasn't been tested against measurement."], "structure": {"cell": {"a": 9.732, "c": 3.221}, "sites": [["Nb", "2a", 0, 0, 0], ["Nb", "8i", 0.3278, 0, 0], ["W", "8h", 0.3311, 0.3311, 0]], "relaxed_in": "r²SCAN", "starting_structure": "a calculated one from the Alexandria database"}, "values": {"unscreened_plasma_energy_of_free_electrons_eV": 6.59, "least_unscreened_plasma_energy_over_polarisations_eV": 6.09, "polarisation_of_plasmon_and_onset": "along c", "lowest_plasmon_eV": 14.38, "interband_onset_eV": null, "reflectance_percent": {"450 nm": 55, "550 nm": 57, "633 nm": 59, "650 nm": 59}, "permittivity_at_633_nm": {"ε1": -2.5, "ε2": 24}, "interband_ε2": {"0.5 eV": 82, "0.75 eV": 47, "1 eV": 37, "1.25 eV": 27, "1.5 eV": 24, "2 eV": 24, "3 eV": 21, "5 eV": 25}, "plasmonic_quality_−ε1/ε2_at_633_nm": 0.1, "colour_CIELAB": {"L*": 80, "a*": 1, "b*": 2, "C*": 2}, "sunlight_absorbed_by_an_opaque_piece_percent": 33, "daylight_through_a_10_nm_film_percent": 19, "width_of_hyperbolic_range_eV": 0.0, "absorption_of_a_small_sphere_in_water_um2_per_um3": {"400 to 700 nm": 11, "700 to 1350 nm": 4.2}, "mean_interband_ε2_from_800_to_2500_nm": 39}, "ground_state": {"method": "r²SCAN", "program": "dft", "energy_above_hull_meV_per_atom": 14, "magnetic_order": "none"}, "notes_on_the_results": {"notes": ["The free electrons' plasma energy is 6.59 eV (6.1 across c and 7.5 along c). The plasmon is given for light polarised along c, where the crystal conducts best. That polarisation's ε₁ first rises through zero at 2.45 eV, but with an ε₂ of 22 that is too damped to count as a plasmon. The lowest zero that is sharp, or has little loss, is the plasmon at 14.38 eV.", "Up to 8 eV, the mean ε₂ of the transitions between bands has a local peak of 25 at 5.0 eV. For light polarised along c, the ε₂ of the transitions between bands is already over 1 at 0.3 eV, the lowest energy that is looked at, so no onset is given. A clear window, in which it stays under 1 just above the plasmon, is looked for only where the plasmon lies under 5 eV.", "Between 0.5 and 5 eV, a small sphere of it in water absorbs with its most prominent peak at 3.74 eV, where its cross-section for each volume is 27 μm² per μm³ and ε is 0.43 + 14i. The sphere's plasmon needs ε₁ near −3.5 and a small ε₂.", "From 2.46 eV to 2.60 eV, ε₁ is negative for one polarisation and positive for another. But to count as hyperbolic it has to be larger in size than ε₂ in both, and no such range is 0.05 eV wide. Within that stretch it comes nearest at 2.55 eV, where ε is −0.25 + 22i across c and 0.28 + 22i along c."]}, "run_times": {"this_property": ["r²SCAN single point with independent-particle optics (9 atoms, 375 k-points, 91 empty bands): 16 min on 4 vCPUs (AMD EPYC)."]}}